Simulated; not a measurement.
{"formula": "ZrIrIn2", "space_group": "Cmcm", "property": "electric field gradients and quadrupole couplings", "method": {"name": "r²SCAN", "program": "dft", "known_error": "These runs use's own PAW data, which differ from the ground state's."}, "notes": ["The gradients are for atoms at rest. Vzz is the tensor's principal value of largest size. A coupling is the size of eQVzz/h, for the isotope's tabulated quadrupole moment Q (Stone, IAEA, INDC(NDS)-0833, 2021).", "Spin–orbit coupling is left out, which can move the gradients at and beside Ir and In. In our tests it moved some heavy elements' by next to nothing, and Bi's in Bi₂Se₃ by over half."], "caution": "Some of these results are doubtful; see the notes after them.", "structure": {"cell": {"a": 3.68, "b": 10.434, "c": 8.499}, "sites": [["Zr", "4c", 0, 0.0649, 0.25], ["Ir", "4c", 0, 0.7498, 0.25], ["In", "8f", 0, 0.3639, 0.0484]], "relaxed_in": "r²SCAN", "starting_structure": "a calculated one from the Alexandria database"}, "values": {"sites": {"Zr": {"Vzz_1e21_V_per_m2": 11.8, "asymmetry": 0.4, "isotope": "91Zr", "quadrupole_coupling_size_MHz": 50.4, "highest_NQR_line_MHz": 14.7}, "Ir": {"Vzz_1e21_V_per_m2": 18.4, "asymmetry": 0.15, "Vzz_axis": "along a", "isotope": "191Ir", "quadrupole_coupling_size_MHz": 364, "highest_NQR_line_MHz": 182}, "In": {"Vzz_1e21_V_per_m2": -10.0, "asymmetry": 0.03, "isotope": "115In", "quadrupole_coupling_size_MHz": 187, "highest_NQR_line_MHz": 31.2}}}, "ground_state": {"method": "r²SCAN", "program": "dft", "energy_above_hull_meV_per_atom": 93, "magnetic_order": "none"}, "notes_on_the_results": {"notes": ["By Löwdin's projections in the DFT code, Ir's d orbitals hold 8.12 electrons, and dxy + dx²−y² − (dxz + dyz)/2 − dz² is −0.05, with z along the axis of Vzz. These counts move charge from anions to cations, so they compare only between sites with like neighbours, and to about 0.03 electron. A positive imbalance makes Vzz more positive, but uneven p orbitals, which aren't counted, often outweigh it.", "The gradient at Ir is less sure than the known error says.", "At Zr and In, a coarser mesh of k-points may change the gradient by up to a quarter, or by 0.04 × 10²¹ V/m² where it is small."]}, "run_times": {"this_property": ["r²SCAN single point with electric field gradients (8 atoms, 2,520 k-points): 2.4 min on 4 vCPUs (Intel Xeon).", "r²SCAN single point with electric field gradients on a coarser k-mesh as a check (8 atoms, 1,080 k-points): 61 s on 4 vCPUs (Intel Xeon).", "r²SCAN single point (8 atoms, 600 k-points): 59 s on 4 vCPUs (Intel Xeon).", "Together these used 17 vCPU-minutes."]}}